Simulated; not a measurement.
{"formula": "Ba2CuSi2O7", "space_group": "P-42_1m", "property": "phonon spectrum", "method": {"name": "harmonic phonons by finite displacements in r²SCAN", "program": "The DFT code for the forces and phonopy 4.13 for the interpolation, with our own scripts for the force constants and sums", "known_error": "In our tests of r²SCAN on magnetic insulators, mostly with a U, the highest optical frequency at Γ, without any longitudinal shift, was typically 1% from the measured one and at worst 35% (17 crystals), and the entropy, which lacks the spins' part, up to 22% too low (4)."}, "notes": ["The force constants are from frozen waves at 6 distinct wavevectors, on a superlattice that is at least 10 Å across.", "The LO–TO splitting is from Born charges and ε∞ found by perturbation theory with PBEsol+U, on the crystal as relaxed in PBEsol+U, with a U of 7 eV on Cu, so the longitudinal modes and the highest frequency are less sure than the rest.", "The optical frequencies at Γ are without the shift of the longitudinal modes.", "The sums over the modes are given whether or not the crystal survives to each temperature, and leave out anharmonicity, thermal expansion and the spins' part.", "An instability between the calculated wavevectors could be missed, as could a weak one to a uniform strain.", "The Debye temperature is that of a Debye spectrum with the same mean frequency, and can lie far from the usual one, which rests on the sound waves.", "The dispersion's lines are in the reciprocal axes of the conventional cell, and run from Γ up to the wave that doubles the primitive cell. A point with * is interpolated, which is least sure for the lowest branches, and can make a real mode imaginary. At ζ = 0 the longitudinal modes have their shift for that direction.", "The remaining notes are on the crystal's structure and ground state.", "r²SCAN can choose the wrong magnetic order, or give one to a crystal that really has none."], "caution": "The crystal's structure or ground state is in some doubt; see the notes after the results.", "structure": {"cell": {"a": 8.331, "c": 5.28}, "sites": [["Ba", "4e", 0.1671, 0.6671, 0.4918], ["Cu", "2a", 0, 0, 0], ["Si", "4e", 0.3658, 0.8658, 0.0235], ["O", "2c", 0, 0.5, 0.8716], ["O", "4e", 0.3662, 0.8662, 0.72], ["O", "8f", 0.0788, 0.1974, 0.846]], "relaxed_in": "r²SCAN", "starting_structure": "a measured one from the Crystallography Open Database"}, "values": {"has_imaginary_modes": false, "highest_frequency_cm-1": 1040, "optical_frequencies_at_gamma_cm-1": [58, 73, 73, 92, 96, 96, 100, 103, 109, 110, 110, 117, 132, 135, 135, 153, 157, 167, 178, 179, 179, 189, 189, 203, 203, 219, 240, 242, 242, 257, 267, 272, 306, 306, 318, 318, 338, 338, 385, 385, 412, 440, 442, 446, 450, 456, 456, 511, 511, 529, 529, 556, 559, 631, 645, 823, 823, 886, 886, 896, 899, 904, 945, 945, 975, 976, 977, 977, 994], "highest_longitudinal_frequency_at_gamma_cm-1": 1040, "frequencies_at_zone_boundary_cm-1": {"X": [52, 52, 56, 56, 79, 79, 84, 84, 94, 94, 105, 105, 117, 117, 129, 129, 137, 137, 152, 152, 163, 163, 182, 182, 185, 185, 206, 206, 226, 226, 254, 254, 261, 261, 302, 302, 310, 310, 319, 319, 364, 364, 407, 407, 444, 444, 450, 450, 480, 480, 509, 509, 522, 522, 563, 563, 638, 638, 832, 832, 888, 888, 900, 900, 934, 934, 975, 975, 981, 981, 989, 989], "Z": [55, 55, 58, 74, 76, 76, 78, 93, 93, 101, 103, 103, 104, 107, 123, 123, 124, 124, 138, 143, 147, 147, 186, 186, 203, 204, 204, 206, 214, 229, 242, 242, 256, 257, 294, 304, 304, 321, 330, 330, 343, 405, 405, 417, 434, 441, 446, 455, 455, 472, 496, 496, 523, 523, 562, 564, 637, 640, 823, 823, 884, 884, 898, 899, 907, 950, 950, 967, 981, 981, 1005, 1040], "R": [58, 58, 68, 68, 71, 71, 88, 88, 98, 98, 106, 106, 114, 114, 122, 122, 129, 129, 141, 141, 165, 165, 176, 176, 186, 186, 204, 204, 212, 212, 243, 243, 256, 256, 301, 301, 308, 308, 334, 334, 376, 376, 417, 417, 444, 444, 453, 453, 460, 460, 493, 493, 520, 520, 564, 564, 637, 637, 831, 831, 886, 886, 898, 898, 930, 930, 956, 956, 991, 991, 1013, 1013], "M": [61, 61, 68, 68, 71, 71, 76, 76, 104, 104, 105, 105, 113, 113, 125, 125, 130, 130, 162, 162, 165, 165, 171, 171, 193, 193, 207, 207, 214, 214, 255, 255, 263, 263, 295, 295, 316, 316, 334, 334, 382, 382, 385, 385, 447, 447, 454, 454, 455, 455, 512, 512, 524, 524, 566, 566, 639, 639, 843, 843, 882, 882, 896, 896, 931, 931, 977, 977, 980, 980, 992, 992], "A": [62, 62, 69, 69, 73, 73, 83, 83, 96, 96, 111, 111, 115, 115, 116, 116, 128, 128, 157, 157, 163, 163, 174, 174, 184, 184, 194, 194, 215, 215, 246, 246, 253, 253, 294, 294, 321, 321, 333, 333, 386, 386, 406, 406, 446, 446, 453, 453, 456, 456, 494, 494, 517, 517, 566, 566, 637, 637, 843, 843, 882, 882, 891, 891, 933, 933, 963, 963, 998, 998, 1001, 1001]}, "dispersion_cm-1": {"(ζ, 0, 0)": {"ζ = 0": [0, 0, 0, 58, 73, 73, 92, 96, 100, 102, 103, 109, 110, 115, 117, 132, 135, 136, 153, 157, 167, 178, 179, 181, 189, 196, 203, 208, 219, 240, 242, 254, 257, 267, 272, 306, 318, 318, 320, 338, 338, 385, 404, 412, 440, 442, 446, 450, 456, 492, 511, 511, 529, 529, 556, 559, 631, 645, 823, 834, 886, 896, 899, 904, 924, 945, 972, 975, 976, 977, 985, 994], "ζ = 1/4*": [29, 33, 52, 63, 69, 76, 88, 92, 93, 99, 103, 110, 116, 116, 119, 120, 143, 145, 149, 155, 165, 166, 176, 180, 193, 199, 202, 206, 219, 238, 239, 249, 266, 269, 285, 305, 309, 317, 318, 331, 347, 378, 405, 410, 443, 443, 447, 450, 463, 492, 507, 511, 525, 526, 559, 562, 633, 643, 826, 834, 886, 893, 899, 901, 928, 941, 973, 976, 978, 982, 984, 993], "ζ = 1/2": [52, 52, 56, 56, 79, 79, 84, 84, 94, 94, 105, 105, 117, 117, 129, 129, 137, 137, 152, 152, 163, 163, 182, 182, 185, 185, 206, 206, 226, 226, 254, 254, 261, 261, 302, 302, 310, 310, 319, 319, 364, 364, 407, 407, 444, 444, 450, 450, 480, 480, 509, 509, 522, 522, 563, 563, 638, 638, 832, 832, 888, 888, 900, 900, 934, 934, 975, 975, 981, 981, 989, 989]}, "(ζ, ζ, 0)": {"ζ = 0": [0, 0, 0, 58, 73, 73, 92, 96, 100, 102, 103, 109, 110, 115, 117, 132, 135, 136, 153, 157, 167, 178, 179, 181, 189, 196, 203, 208, 219, 240, 242, 254, 257, 267, 272, 306, 318, 318, 320, 338, 338, 385, 404, 412, 440, 442, 446, 450, 456, 492, 511, 511, 529, 529, 556, 559, 631, 645, 823, 834, 886, 896, 899, 904, 924, 945, 972, 975, 976, 977, 985, 994], "ζ = 1/4*": [40, 40, 63, 69, 71, 73, 86, 88, 92, 97, 101, 109, 110, 115, 119, 133, 139, 147, 152, 156, 161, 171, 175, 179, 188, 193, 201, 208, 211, 238, 241, 254, 263, 266, 300, 300, 309, 317, 318, 335, 354, 383, 394, 406, 443, 446, 446, 451, 457, 485, 509, 511, 522, 526, 562, 564, 635, 643, 831, 838, 884, 891, 896, 900, 930, 937, 974, 977, 978, 983, 985, 992], "ζ = 1/2": [61, 61, 68, 68, 71, 71, 76, 76, 104, 104, 105, 105, 113, 113, 125, 125, 130, 130, 162, 162, 165, 165, 171, 171, 193, 193, 207, 207, 214, 214, 255, 255, 263, 263, 295, 295, 316, 316, 334, 334, 382, 382, 385, 385, 447, 447, 454, 454, 455, 455, 512, 512, 524, 524, 566, 566, 639, 639, 843, 843, 882, 882, 896, 896, 931, 931, 977, 977, 980, 980, 992, 992]}, "(0, 0, ζ)": {"ζ = 0": [0, 0, 0, 58, 73, 73, 92, 96, 96, 100, 103, 109, 110, 110, 118, 132, 135, 135, 157, 157, 178, 179, 179, 189, 189, 203, 203, 219, 240, 240, 242, 242, 257, 267, 273, 306, 306, 318, 318, 338, 338, 385, 385, 412, 442, 446, 446, 450, 456, 456, 511, 511, 529, 529, 559, 572, 631, 650, 823, 823, 886, 886, 896, 901, 904, 945, 945, 975, 977, 977, 994, 1040], "ζ = 1/4*": [42, 42, 58, 72, 72, 74, 86, 87, 94, 94, 107, 108, 108, 113, 123, 126, 129, 129, 131, 150, 163, 163, 186, 186, 193, 204, 204, 216, 228, 234, 242, 242, 258, 260, 284, 305, 305, 324, 324, 331, 340, 394, 394, 415, 439, 442, 446, 456, 456, 462, 504, 504, 526, 526, 560, 569, 633, 646, 823, 823, 885, 885, 897, 900, 906, 948, 948, 971, 979, 979, 999, 1040], "ζ = 1/2": [55, 55, 58, 74, 76, 76, 78, 93, 93, 101, 103, 103, 104, 107, 123, 123, 124, 124, 138, 143, 147, 147, 186, 186, 203, 204, 204, 206, 214, 229, 242, 242, 256, 257, 294, 304, 304, 321, 330, 330, 343, 405, 405, 417, 434, 441, 446, 455, 455, 472, 496, 496, 523, 523, 562, 564, 637, 640, 823, 823, 884, 884, 898, 899, 907, 950, 950, 967, 981, 981, 1005, 1040]}}, "density_of_states": {"bin_width_cm-1": 100, "percent_of_modes": [14, 23, 12, 10, 12, 7, 3, 0, 8, 10, 2]}, "mean_frequency_cm-1": 396, "mean_frequency_by_element_cm-1": {"Ba": 101, "Cu": 182, "Si": 580, "O": 459}, "debye_temperature_of_the_mean_frequency_K": 760, "widest_gap_cm-1": 173, "branch_groups": [{"branches": 44, "range_cm-1": [0, 418], "kinetic_energy_percent": {"O": 51, "Ba": 27, "Cu": 13}}, {"branches": 10, "range_cm-1": [434, 529], "kinetic_energy_percent": {"O": 75, "Si": 23}}, {"branches": 2, "range_cm-1": [556, 572], "kinetic_energy_percent": {"O": 75, "Si": 23}}, {"branches": 2, "range_cm-1": [631, 650], "kinetic_energy_percent": {"Si": 53, "O": 46}}, {"branches": 2, "range_cm-1": [823, 843], "kinetic_energy_percent": {"O": 84, "Si": 16}}, {"branches": 12, "range_cm-1": [882, 1040], "kinetic_energy_percent": {"O": 65, "Si": 35}}], "zero_point_energy_meV_per_atom": 73.7, "vibrational_free_energy_meV_per_atom": {"50 K": 73, "100 K": 71, "200 K": 60, "298 K": 41, "600 K": -50, "1000 K": -225}, "vibrational_entropy_J_per_K_mol_atoms": {"50 K": 2.1, "100 K": 6.7, "200 K": 14.9, "298 K": 21.5, "600 K": 35.8, "1000 K": 47.7}, "isochoric_heat_capacity_J_per_K_mol_atoms": {"50 K": 4.2, "100 K": 9.1, "200 K": 14.8, "298 K": 18.1, "600 K": 22.4, "1000 K": 23.9}, "isochoric_specific_heat_at_298_K_J_per_g_K": 0.43, "mean_on_site_force_constant_N_per_m": {"Ba": 103, "Cu": 164, "Si": 723, "O": 275}, "rms_displacement_along_one_axis_at_298_K_Å": {"Ba": 0.091, "Cu": 0.088, "Si": 0.073, "O": 0.101}, "rms_displacement_along_one_axis_at_0_K_Å": {"Ba": 0.038, "Cu": 0.044, "Si": 0.042, "O": 0.061}, "rms_displacement_by_axis_at_298_K_Å": {"Ba": {"c": 0.092, "perpendicular to c": 0.09}, "Cu": {"c": 0.111, "perpendicular to c": 0.074}, "Si": {"c": 0.074, "perpendicular to c": 0.073}, "O": {"c": 0.096, "perpendicular to c": 0.104}}}, "ground_state": {"method": "r²SCAN", "program": "dft", "energy_above_hull_meV_per_atom": 25, "magnetic_order": "antiferromagnetic"}, "notes_on_the_results": {"notes": ["The zone's boundary is listed only where a wave doubles the cell. The softest mode there has 60% of its kinetic energy on Ba, 21% on O and 11% on Cu, and moves the atoms mostly along c. O moves furthest.", "The forces are those of its calculated antiferromagnetic order at 0 K.", "The remaining notes are on the crystal's structure and ground state.", "Without a U, the gap in r²SCAN of a compound with moments on an open d shell can be several times too narrow."]}, "run_times": {"this_property": ["r²SCAN single point, 93 runs (spin-polarised): from 23 s (24 atoms, 64 k-points) to 93 s (48 atoms, 32 k-points) on 16 vCPUs (AMD EPYC), summing to 87 min.", "PBEsol+U single point, 4 runs (24 atoms, spin-polarised): from 11 s (16 k-points, light settings) to 24 s (24 k-points) on 4 vCPUs (AMD EPYC), summing to 64 s.", "PBEsol+U single point (24 atoms, 175 k-points, spin-polarised): 25 s on 16 vCPUs (AMD EPYC).", "PBEsol+U search for the lowest filling of the orbitals, 2 runs (24 atoms, 8 k-points, spin-polarised, light settings): 12 to 16 s each on 4 vCPUs (AMD EPYC).", "PBEsol+U relaxation (24 atoms, 24 k-points, spin-polarised, 6 steps): 19 s on 16 vCPUs (AMD EPYC).", "PBEsol+U single point with band energies, 2 runs (24 atoms, 175 k-points, spin-polarised): 29 s (bands at 43 k-points) and 90 s (bands at 40 k-points) on 16 vCPUs (AMD EPYC).", "PBEsol+U DFPT permittivity and Born charges with their ground state (24 atoms, 54 k-points, 96-point k-mesh for the field's response in a reduced basis, spin-polarised): 4.7 min on 16 vCPUs (AMD EPYC).", "phonopy, phonon spectrum and thermal properties from given force constants (24 atoms): 5 s on 4 vCPUs (Intel Xeon).", "phonopy, phonon density of states from given force constants (24 atoms): 2 s on 4 vCPUs (Intel Xeon).", "phonopy, phonon dispersion from given force constants (24 atoms): 2 s on 4 vCPUs (Intel Xeon).", "Together these used 25 vCPU-hours."]}}